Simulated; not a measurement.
{"formula": "SrCuAuGe2", "space_group": "I-4m2", "property": "Mössbauer parameters", "of": {"nucleus": "197Au"}, "method": {"name": "r²SCAN", "program": "dft", "known_error": "Those of linear gold(I) were 11 to 38% too small, and those of square-planar gold(III) up to 1.9 mm/s off, most of all where the measured one is near zero."}, "notes": ["Spin–orbit coupling is left out, which can move the gradients at and beside Au. In our tests it moved some heavy elements' by next to nothing, and Bi's in Bi₂Se₃ by over half.", "The line was fitted to shifts from −1.47 to +2.45 mm/s, so one outside that range may be further off."], "values": {"sites": {"Au": {"isomer_shift_mm_per_s": null, "quadrupole_splitting_mm_per_s": -0.11, "Vzz_1e21_V_per_m2": -1.08, "asymmetry": 0, "Vzz_axis": "along c"}}}, "structure": {"cell": {"a": 4.377, "c": 10.424}, "sites": [["Sr", "2a", 0, 0, 0], ["Cu", "2c", 0, 0.5, 0.25], ["Au", "2d", 0, 0.5, 0.75], ["Ge", "4e", 0, 0, 0.3786]], "relaxed_in": "r²SCAN", "starting_structure": "a calculated one from the Alexandria database"}, "ground_state": {"method": "r²SCAN", "program": "dft", "energy_above_hull_meV_per_atom": 17, "magnetic_order": "none"}, "notes_on_the_results": {"notes": ["The parameters are for atoms at rest. Velocities are for the γ ray of 77.3 keV. The splitting has the sign of eQVzz, for the ground level's tabulated quadrupole moment Q of +547 mb (Stone, IAEA, INDC(NDS)-0833, 2021).", "At Au the isomer shift comes out as +2.67 mm/s.", "By Löwdin's projections in the DFT code, Au's d orbitals hold 9.59 electrons, and dxy + dx²−y² − (dxz + dyz)/2 − dz² is +0.02, with z along the axis of Vzz. These counts move charge from anions to cations, so they compare only between sites with like neighbours, and to about 0.03 electron. A positive imbalance makes Vzz more positive, but uneven p orbitals, which aren't counted, often outweigh it.", "The isomer shift is against a source in Pt, from the density at the nucleus by a straight line that is fitted to the measured shifts of 12 sites. It misses those by nearly a fifth of their range, so the shift isn't given as a value."]}, "run_times": {"this_property": ["r²SCAN single point with electric field gradients (5 atoms, 4,000 k-points): 78 s on 4 vCPUs (Intel Xeon).", "r²SCAN single point with electric field gradients on a coarser k-mesh as a check (5 atoms, 1,944 k-points): 35 s on 4 vCPUs (Intel Xeon).", "r²SCAN single point (5 atoms, 864 k-points): 20 s on 4 vCPUs (AMD EPYC).", "Together these used 8.9 vCPU-minutes."]}}